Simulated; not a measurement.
{"formula": "(N2H5)2(C2N8)", "space_group": "P-1", "property": "Bader charges", "method": {"name": "r²SCAN+rVV10, with Bader's analysis of the density", "program": "our DFT code", "known_error": "In our tests on over 100 crystals, our DFT code's and VASP's mean charges of an element differed by 0.01 e in the median, and by about 0.3 e at most, in perchlorates, where our DFT code's match a calculation with all the electrons."}, "notes": ["Sites are numbered by element in the order of the structure's list, and are given only where an element's atoms differ by 0.05 e or more.", "A Bader charge is not an oxidation state: in a salt it's usually smaller, and in an alloy it also counts how the atoms share the space.", "Our own script averages the atoms' charges, and gives any maximum of the density on a bond between two like atoms of a non-metal or metalloid to those atoms.", "The remaining notes are on the crystal's structure and ground state.", "In a crystal of molecules, the gap in r²SCAN+rVV10 was typically 35 to 45% narrower than by G₀W₀ in our tests."], "structure": {"cell": {"a": 3.529, "b": 8.016, "c": 8.224, "alpha": 104.55, "beta": 104.62, "gamma": 101.96}, "sites": [["C", "2i", -0.0015, 0.423, 0.4312], ["H", "2i", 0.1735, 0.8069, 0.3768], ["H", "2i", 0.1598, 0.9587, 0.2663], ["H", "2i", 0.2154, 0.282, 0.9904], ["H", "2i", 0.2166, 0.415, 0.8623], ["H", "2i", 0.409, 0.7935, 0.2134], ["N", "2i", -0.013, 0.2608, 0.449], ["N", "2i", 0.0114, 0.4244, 0.2702], ["N", "2i", -0.0069, 0.1606, 0.2936], ["N", "2i", 0.0083, 0.2579, 0.1877], ["N", "2i", 0.1669, 0.8267, 0.2553], ["N", "2i", 0.2239, 0.2894, 0.8684]], "relaxed_in": "r²SCAN+rVV10", "starting_structure": "a calculated one from the Materials Cloud three-dimensional crystals database, as copied in the data set Massive Atomic Diversity"}, "values": {"mean_charges_e": {"C": 1.05, "H": 0.49, "N": -0.58}, "charges_of_unlike_sites_e": {"H1": 0.51, "H2": 0.51, "H3": 0.46, "H4": 0.45, "H5": 0.51, "N1": -0.76, "N2": -0.73, "N3": -0.19, "N4": -0.16, "N5": -0.86, "N6": -0.79}, "mean_basin_volumes_Å3": {"C": 6.4, "H": 2.7, "N": 13.6}}, "ground_state": {"method": "r²SCAN+rVV10", "program": "our DFT code", "energy_above_hull_meV_per_atom": 240, "magnetic_order": "none"}, "notes_on_the_results": {"notes": ["The basins leave out 3% of the cell, where the density is under 0.001 electrons per bohr³."]}, "run_times": {"this_property": ["Our DFT code, r²SCAN+rVV10 single point with Bader charges (24 atoms, 180 k-points): 18 s on 16 vCPUs (Intel Xeon)."]}}